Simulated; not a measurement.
{"formula": "ZrO2", "space_group": "Pca2_1", "property": "a dopant's or impurity's charge states, levels and formation energy", "of": {"defect": "interstitial Ag"}, "series": ["Guests between the atoms in ZrO2 (Pca2_1)", "Ag between the atoms in different crystals"], "results": {"r²SCAN": {"method": {"name": "r²SCAN supercell at one k-point, searched from several starting structures in PBEsol, corrected for its size, and set against HSE06's band edges, with the energies of the states that are stable or nearly so from a larger supercell of 192 atoms", "program": "VASP 6.6.1 for the supercells and the alignment of the band edges, and our DFT code for the host's permittivities, gap in HSE06 and competing phases, with our own scripts for the search, the relaxations and the size correction", "known_error": "As it's run here, against 10 measured levels of interstitials (all in Si or Ge), this method was 0.08 eV off on average, or 7% of the gap (18% at worst), where guessing mid-gap is 27% off. Any that it didn't find in the gap (2) count as at its edge. That passed our mark. As it's run here, against 33 measured levels of 4d and 5d metals on a site (21 in Si or Ge), this method was 0.18 eV off on average, or 14% of the gap (35% at worst), and mostly too high, where guessing mid-gap is 26% off. Any that it didn't find in the gap (5) count as at its edge. That passed our mark. The tests of the method as it's run here weren't blind: the calculation, and our rules for which values count, were refined after results on those cases had been seen, though nothing was fitted to them. Formation energies were checked only for 8 interstitial 3d metals in Si, and were 0.43 eV (16%) from measured ones on average, and mostly too low.", "formation_energies": "They are VASP's, all lowered by 0.10 eV, which is our DFT code's difference from it on single points at a charge of +1, each with its own elements. That is because VASP's PAW files here are lighter."}, "values": {"host_band_gap_in_HSE06_eV": 5.5, "stable_charges": [3, 2, 1, -1], "further_charges_may_be_stable": true, "transition_levels": [{"charges": "+3/+2", "above_valence_band_eV": 0.99, "below_conduction_band_eV": 4.51}, {"charges": "+2/+1", "above_valence_band_eV": 1.44, "below_conduction_band_eV": 4.06}, {"charges": "+1/-1", "above_valence_band_eV": 4.21, "below_conduction_band_eV": 1.29}], "formation_energy_with_fermi_level_at_valence_band_top_eV": {"+3": 0.25, "+2": 1.24, "+1": 2.68, "0": 7.07, "-1": 11.1}, "formation_energy_with_fermi_level_in_mid_gap_eV": 5.43, "growth_for_these_energies": {"favours_the_defect": "most", "chemical_potentials_from_elements_at_0_K_eV": {"Ag": 0.0}, "in_equilibrium_with": ["elemental Ag"]}, "unpaired_electrons": {"+3": 0, "+2": 1, "+1": 0, "-1": 0}}, "bader_charges": {"method": "Bader's partition of r²SCAN's density in our DFT code, on VASP's structures and spins, in units of e. They are usually much smaller than formal charges.", "by_the_cell's_charge": {"+3": {"guest": 1.06, "nearest_neighbours": [{"element": "O", "count": 5, "mean_charge": -1.2, "in_the_perfect_crystal": -1.35}]}, "+2": {"guest": 0.81, "nearest_neighbours": [{"element": "O", "count": 5, "mean_charge": -1.26, "in_the_perfect_crystal": -1.35}]}, "+1": {"guest": 0.54, "nearest_neighbours": [{"element": "O", "count": 5, "mean_charge": -1.32, "in_the_perfect_crystal": -1.35}]}, "−1": {"guest": -0.1, "nearest_neighbours": [{"element": "Zr", "count": 3, "mean_charge": 2.51, "in_the_perfect_crystal": 2.69}, {"element": "O", "count": 6, "mean_charge": -1.34, "in_the_perfect_crystal": -1.35}]}, "−3": {"guest": -0.24, "nearest_neighbours": [{"element": "Zr", "count": 3, "mean_charge": 2.32, "in_the_perfect_crystal": 2.69}, {"element": "O", "count": 4, "mean_charge": -1.31, "in_the_perfect_crystal": -1.34}]}}}, "second_code": {"method": "Our DFT code repeated the stable states in r²SCAN as single points on VASP's structures and spins, with its own PAW files and its own energies of the elements. It then searched each for a lower electronic state, with the spin free and the atoms held. The structures, the band edges, any change in a larger supercell and any hydrogen-like estimate are taken from the first calculation, so those aren't checked.", "levels_above_valence_band": {"(+3/+2)": {"VASP_eV": 0.99, "dft_eV": 1.01, "difference_as_percent_of_the_gap": 0.4}, "(+2/+1)": {"VASP_eV": 1.44, "dft_eV": 1.45, "difference_as_percent_of_the_gap": 0.2}, "(+1/−1)": {"VASP_eV": 4.21, "dft_eV": 4.22, "difference_as_percent_of_the_gap": 0.3}}, "formation_energy_from_the_elements_in_mid_gap": {"VASP_eV": 5.53, "dft_eV": 5.43, "difference_as_percent": -1.8}, "search_by_charge": {"+3": "It found no state more than 0.05 eV lower.", "+2": "It found no state more than 0.05 eV lower.", "+1": "It found no state more than 0.05 eV lower.", "−1": "It found no state more than 0.05 eV lower.", "−3": "It found no state more than 0.05 eV lower."}}, "g0w0": {"method": "Our DFT code ran G₀W₀ from r²SCAN, without spin–orbit coupling, on the host's own cell, with a k-mesh of 3×3×3, and on the defect's closed shells, with the supercell's 96 sites and one k-point. A closed shell's quasiparticle gives the level with the atoms held, and our own code corrects that for the cell's size, taking its charge as a point. VASP's energy of the relaxation that follows is added where an electron leaves, and subtracted where one arrives. A level that takes several electrons at once is the mean of its steps. These levels weren't converged in the cell's size or checked against measurements, and a d or f level can depend strongly on the functional from which G₀W₀ starts.", "host's_gap_eV": 5.74, "levels": {"(+3/+2)": {"r²SCAN's_level_as_percent_of_HSE06's_gap": 18, "G₀W₀'s_level_above_its_valence_band_eV": 0.74, "as_percent_of_its_gap": 13, "steps": [{"from_charge": 3, "to_charge": 2, "G₀W₀'s_level_with_the_atoms_held_eV": 1.83, "r²SCAN's_relaxation_energy_eV": 1.0, "change_in_a_larger_supercell_eV": -0.09}]}, "(+2/+1)": {"r²SCAN's_level_as_percent_of_HSE06's_gap": 26, "G₀W₀'s_level_above_its_valence_band_eV": 1.2, "as_percent_of_its_gap": 21, "steps": [{"from_charge": 1, "to_charge": 2, "G₀W₀'s_level_with_the_atoms_held_eV": 0.42, "r²SCAN's_relaxation_energy_eV": 0.8, "change_in_a_larger_supercell_eV": -0.02}]}, "(+1/−1)": {"r²SCAN's_level_as_percent_of_HSE06's_gap": 77, "G₀W₀'s_level_above_its_valence_band_eV": 4.34, "as_percent_of_its_gap": 76, "steps": [{"from_charge": 1, "to_charge": 0, "G₀W₀'s_level_with_the_atoms_held_eV": 5.33, "r²SCAN's_relaxation_energy_eV": 0.7, "change_in_a_larger_supercell_eV": -0.01}, {"from_charge": -1, "to_charge": 0, "G₀W₀'s_level_with_the_atoms_held_eV": 3.25, "change_in_a_larger_supercell_eV": -0.06}]}}}}, "HSE06": {"method": {"name": "HSE06 supercell at one k-point, with the atoms relaxed from where r²SCAN left them after a search in PBEsol, and corrected for its size, with r²SCAN's changes of energy in a larger supercell of 192 atoms", "program": "Our DFT code, after the semilocal runs in VASP 6.6.1, with our own scripts for the search, the relaxations and the size correction", "known_error": "As it's run here, against 9 measured levels of interstitials (all in Si or Ge), this method was 0.13 eV off on average, or 12% of the gap (28% at worst), where guessing mid-gap is 26% off. Any that it didn't find in the gap (2) count as at its edge. That missed our pass mark, since it lacked over a fifth of the levels. It gave no value for 1 more. As it's run here, against 33 measured levels of 4d and 5d metals on a site (21 in Si or Ge), this method was 0.12 eV off on average, or 10% of the gap (32% at worst), and mostly too high, where guessing mid-gap is 26% off. Any that it didn't find in the gap (6) count as at its edge. That passed our mark. The tests of the method as it's run here weren't blind: the calculation, and our rules for which values count, were refined after results on those cases had been seen, though nothing was fitted to them."}, "values": {"host_band_gap_eV": 5.53, "stable_charges": [3, 2, 1, -1], "further_charges_may_be_stable": true, "transition_levels": [{"charges": "+3/+2", "above_valence_band_eV": 0.87, "below_conduction_band_eV": 4.66}, {"charges": "+2/+1", "above_valence_band_eV": 1.34, "below_conduction_band_eV": 4.19}, {"charges": "+1/-1", "above_valence_band_eV": 4.35, "below_conduction_band_eV": 1.17}]}}, "DD-RSH-CAM": {"method": {"name": "DD-RSH-CAM supercell at one k-point, with the atoms relaxed from where r²SCAN left them after a search in PBEsol, and corrected for its size, with r²SCAN's changes of energy in a larger supercell of 192 atoms", "program": "Our DFT code, after the semilocal runs in VASP 6.6.1, with our own scripts for the search, the relaxations and the size correction", "known_error": "As it's run here, against 9 measured levels of interstitials (all in Si or Ge), this method was 0.23 eV off on average, or 20% of the gap (54% at worst), and mostly too high, where guessing mid-gap is 26% off. Any that it didn't find in the gap (2) count as at its edge. That missed our pass mark, since it lacked over a fifth of the levels. It gave no value for 1 more. As it's run here, against 31 measured levels of 4d and 5d metals on a site (21 in Si or Ge), this method was 0.17 eV off on average, or 13% of the gap (32% at worst), and mostly too high, where guessing mid-gap is 25% off. Any that it didn't find in the gap (6) count as at its edge. That passed our mark. It gave no value for 2 more. The tests of the method as it's run here weren't blind: the calculation, and our rules for which values count, were refined after results on those cases had been seen, though nothing was fitted to them."}, "values": {"host_band_gap_eV": 6.48, "stable_charges": [3, 2, 1, -1], "further_charges_may_be_stable": true, "transition_levels": [{"charges": "+3/+2", "above_valence_band_eV": 1.32, "below_conduction_band_eV": 5.16}, {"charges": "+2/+1", "above_valence_band_eV": 1.88, "below_conduction_band_eV": 4.59}, {"charges": "+1/-1", "above_valence_band_eV": 5.07, "below_conduction_band_eV": 1.4}], "capture_of_a_carrier": {"charge_before": 2, "captures": "electron", "zero_phonon_line_eV": 4.59, "relaxation_energy_eV": 1.2, "mean_phonon_energy_meV": 70, "huang_rhys_factor": 17.0, "classical_barrier_to_nonradiative_capture_eV": 2.4, "emission_peak_if_radiative_eV": 3.39, "emission_width_at_300_K_eV": 0.73}}}}, "formation_energy_from_the_elements_in_mid_gap": {"about": "The guest comes from its element at 0 K, and any atom that it replaces returns to its own, so no compound limits their chemical potentials. The Fermi level is in the middle of HSE06's gap, and each method has its own lowest charge there. The elements have r²SCAN's structures and magnetic orders in each method, but for weak moments and moves worth under 0.05 eV, and any change that r²SCAN found in a larger supercell is added in each. Unless it's noted otherwise, the r²SCAN and rev-vdW-DF2 values are VASP's, shifted by our DFT code's difference from it on single points in r²SCAN. The HSE06 value comes from the same code and supercells as its levels, with no dispersion forces. The rev-vdW-DF2 value comes from single points in VASP on r²SCAN's structures and spins, at each charge within 0.5 eV of the lowest in r²SCAN. HSE06's and rev-vdW-DF2's formation energies haven't been checked against measurements.", "r²SCAN": {"program": "VASP, shifted towards our DFT code", "charge": 1, "energy_eV": 5.43}, "HSE06": {"program": "our DFT code", "charge": 1, "energy_eV": 5.46, "by_charge_with_fermi_level_at_valence_band_top_eV": {"+3": 0.48, "+2": 1.35, "+1": 2.7, "−1": 11.4}}, "rev-vdW-DF2": {"program": "VASP, shifted towards our DFT code", "charge": 1, "energy_eV": 5.36}, "agreement": {"on_the_sign": "they agree", "spread_eV": 0.1, "spread_as_percent_of_the_mean_size": 2}}, "explaining_quantities": {"about": "These are for the first supercell, and the charges that came out stable, except those whose energy is only an estimate. Each functional relaxes from the last one's structure, and stops once it's predicted to gain under 8 meV more (16 in r²SCAN, after its first step), so distances may be a few hundredths of an Å off its own minimum, or still the last one's. One k-point can split bonds that should be equal, by as much as 6% for a soft centre in a narrow gap, and so a splitting of that size doesn't show a real distortion. A guest's move off its site may be false too. Orbitals are Kohn–Sham ones at the supercell's one k-point, which misses the band edges, and count from that functional's own valence-band top with no correction for the cell's charge, so they aren't transition levels. The nearest atoms needn't all be bonded.", "host_band_edges_on_r²SCAN's_structure_with_the_mean_potentials_aligned": {"r²SCAN": {"valence_band_top_eV": 0.0, "conduction_band_bottom_eV": 4.39}, "HSE06": {"valence_band_top_eV": -0.73, "conduction_band_bottom_eV": 4.77}}, "host_static_permittivity_in_r²SCAN_principal_values": [21.9, 27.6, 28.1], "r²SCAN": {"moments_and_shares": "within VASP's atomic spheres", "by_charge": {"+3": {"nearest_atoms_Å": {"O": [1.95, 1.95, 2.0, 2.03, 2.36]}, "largest_move_of_a_host_atom_Å": 0.37, "the_cell's_moment_μB": 0, "highest_filled_orbital": {"eV": -0.08, "percent_on_the_guest": 14}, "lowest_empty_orbital": {"eV": 0.98, "percent_on_the_guest": 39}}, "+2": {"no_atom_moved_in_this_functional": true, "nearest_atoms_Å": {"O": [2.01, 2.05, 2.15, 2.17, 2.35]}, "largest_move_of_a_host_atom_Å": 0.33, "the_cell's_moment_μB": 1, "moment_on_the_guest_μB": 0.35, "highest_filled_orbital": {"eV": 0.36, "percent_on_the_guest": 34}, "lowest_empty_orbital": {"eV": 1.16, "percent_on_the_guest": 42}}, "+1": {"no_atom_moved_in_this_functional": true, "nearest_atoms_Å": {"O": [2.07, 2.15, 2.23, 2.32, 2.34, 2.56]}, "largest_move_of_a_host_atom_Å": 0.49, "the_cell's_moment_μB": 0, "highest_filled_orbital": {"eV": 0.72, "percent_on_the_guest": 41}, "lowest_empty_orbital": {"eV": 4.15, "percent_on_the_guest": 10}}, "-3": {"is_settled": false, "nearest_atoms_Å": {"O": [2.22, 2.29, 2.41, 2.6], "Zr": [2.53, 2.59, 2.6]}, "largest_move_of_a_host_atom_Å": 1.44, "the_cell's_moment_μB": 0, "highest_filled_orbital": {"eV": 3.09, "percent_on_the_guest": 8}, "lowest_empty_orbital": {"eV": 4.23, "percent_on_the_guest": 5}}}}, "HSE06": {"moments_and_shares": "Hirshfeld's and Voronoi's, in our DFT code", "by_charge": {"+3": {"nearest_atoms_Å": {"O": [1.93, 1.94, 1.97, 2.0, 2.35]}, "largest_move_of_a_host_atom_Å": 0.4, "the_cell's_moment_μB": 0, "highest_filled_orbital": {"eV": -0.1, "percent_on_the_guest": 9}, "lowest_empty_orbital": {"eV": 2.23, "percent_on_the_guest": 36}}, "+2": {"nearest_atoms_Å": {"O": [2.0, 2.03, 2.13, 2.14, 2.36, 2.48]}, "largest_move_of_a_host_atom_Å": 0.32, "the_cell's_moment_μB": 1, "moment_on_the_guest_μB": 0.4, "highest_filled_orbital": {"eV": 0.38, "percent_on_the_guest": 27}, "lowest_empty_orbital": {"eV": 2.43, "percent_on_the_guest": 40}}, "+1": {"nearest_atoms_Å": {"O": [2.09, 2.17, 2.23, 2.31, 2.35, 2.51], "Zr": [2.6]}, "largest_move_of_a_host_atom_Å": 0.47, "the_cell's_moment_μB": 0, "highest_filled_orbital": {"eV": 0.69, "percent_on_the_guest": 33}, "lowest_empty_orbital": {"eV": 5.3, "percent_on_the_guest": 8}}, "-3": {"is_settled": false, "nearest_atoms_Å": {"O": [2.22, 2.26, 2.42, 2.65, 2.75], "Zr": [2.54, 2.59, 2.6]}, "largest_move_of_a_host_atom_Å": 1.46, "the_cell's_moment_μB": 0, "highest_filled_orbital": {"eV": 3.67, "percent_on_the_guest": 8}, "lowest_empty_orbital": {"eV": 5.33, "percent_on_the_guest": 6}}}}, "DD-RSH-CAM": {"moments_and_shares": "Hirshfeld's and Voronoi's, in our DFT code", "by_charge": {"+3": {"nearest_atoms_Å": {"O": [1.92, 1.92, 1.95, 1.98, 2.34]}, "largest_move_of_a_host_atom_Å": 0.44, "the_cell's_moment_μB": 0, "highest_filled_orbital": {"eV": -0.06, "percent_on_the_guest": 9}, "lowest_empty_orbital": {"eV": 3.41, "percent_on_the_guest": 37}}, "+2": {"nearest_atoms_Å": {"O": [2.01, 2.04, 2.12, 2.13, 2.35, 2.46]}, "largest_move_of_a_host_atom_Å": 0.33, "the_cell's_moment_μB": 1, "moment_on_the_guest_μB": 0.42, "highest_filled_orbital": {"eV": 0.25, "percent_on_the_guest": 22}, "lowest_empty_orbital": {"eV": 3.6, "percent_on_the_guest": 41}}, "+1": {"nearest_atoms_Å": {"O": [2.12, 2.21, 2.22, 2.3, 2.39, 2.39], "Zr": [2.61]}, "largest_move_of_a_host_atom_Å": 0.43, "the_cell's_moment_μB": 0, "highest_filled_orbital": {"eV": 0.66, "percent_on_the_guest": 29}, "lowest_empty_orbital": {"eV": 6.32, "percent_on_the_guest": 6}}, "-3": {"is_settled": false, "nearest_atoms_Å": {"O": [2.22, 2.25, 2.44, 2.68, 2.74], "Zr": [2.54, 2.58, 2.61]}, "largest_move_of_a_host_atom_Å": 1.51, "the_cell's_moment_μB": 0, "highest_filled_orbital": {"eV": 4.02, "percent_on_the_guest": 8}, "lowest_empty_orbital": {"eV": 6.23, "percent_on_the_guest": 7}}}}}, "structure": {"host": {"relaxed_in": "r²SCAN", "relaxed_by": "our DFT code", "cell": {"a": 5.286, "b": 5.072, "c": 5.097}, "sites": [["Zr", "4a", 0.0306, 0.2335, 0], ["O", "4a", 0.1342, 0.4323, 0.3583], ["O", "4a", 0.2294, 0.9637, 0.7512]], "starting_structure": "a calculated one from the Materials Project"}, "defect_in_r²SCAN": {"supercell_vectors_Å": [[10.572, 0.0, 0.0], [5.286, -10.144, 0.0], [5.286, 0.0, -10.195]], "the_16_nearest_atoms_from_the_guest_by_charge_Å": {"+3": [["O", -1.28, 0.99, -1.08], ["O", 1.15, -1.26, 0.94], ["O", 0.56, -1.18, -1.51], ["O", 0.08, 1.41, 1.47], ["O", 1.5, 1.56, -0.93], ["O", -1.65, -1.58, 1.1], ["Zr", 2.65, -0.15, -0.27], ["Zr", -0.83, -0.19, 2.6], ["Zr", -0.4, -2.77, -0.2], ["Zr", -0.34, 2.77, -0.32], ["O", -1.98, -1.5, -1.51], ["O", -2.47, 0.78, 1.59], ["Zr", -0.76, -0.24, -2.96], ["Zr", -3.1, -0.22, -0.22], ["O", 2.91, 0.82, 1.55], ["O", 0.65, -1.28, 3.56]], "+2": [["O", -1.28, 1.01, -1.18], ["O", 1.2, -1.37, 0.94], ["O", 0.71, -1.28, -1.58], ["O", 0.19, 1.47, 1.58], ["O", 1.54, 1.51, -0.94], ["O", -1.58, -1.62, 1.09], ["Zr", 2.64, -0.23, -0.28], ["Zr", -0.72, -0.2, 2.56], ["Zr", -0.29, 2.7, -0.31], ["Zr", -0.29, -2.76, -0.22], ["O", -1.89, -1.53, -1.52], ["O", -2.39, 0.76, 1.56], ["Zr", -0.66, -0.27, -2.94], ["Zr", -3.01, -0.24, -0.25], ["O", 2.96, 0.77, 1.54], ["O", 0.74, -1.29, 3.55]], "+1": [["O", -1.26, 0.95, -1.34], ["O", 1.23, -1.49, 0.94], ["O", 0.3, 1.4, 1.71], ["O", 0.91, -1.38, -1.62], ["O", 1.6, 1.4, -0.98], ["O", -1.52, -1.76, 1.06], ["Zr", -0.6, -0.34, 2.5], ["Zr", -0.22, 2.6, -0.37], ["Zr", 2.64, -0.39, -0.33], ["Zr", -0.16, -2.81, -0.27], ["O", -2.3, 0.64, 1.52], ["O", -1.75, -1.66, -1.55], ["Zr", -2.89, -0.35, -0.29], ["Zr", -0.55, -0.37, -2.94], ["O", 3.02, 0.64, 1.5], ["O", -1.58, 3.36, 0.97]], "-1": [["O", -1.01, 1.24, -1.61], ["O", 1.1, -1.41, -1.41], ["O", 1.79, 1.3, -0.74], ["O", 1.41, -1.58, 1.19], ["Zr", -0.06, 2.51, -0.07], ["O", 0.49, 1.46, 1.99], ["Zr", -0.38, -0.41, 2.54], ["O", -1.56, -1.71, -1.36], ["Zr", -2.65, -0.46, 0.06], ["Zr", 0.01, -2.8, -0.04], ["O", -1.44, -2.01, 1.32], ["Zr", 2.78, -0.46, -0.07], ["Zr", -0.37, -0.39, -2.8], ["O", -2.23, 0.49, 1.96], ["O", 3.17, 0.55, 1.77], ["O", -3.44, 1.29, -0.64]], "-3, not settled": [["O", 0.27, -2.12, -0.59], ["O", 1.83, 0.18, 1.36], ["O", -1.17, 1.3, 1.65], ["Zr", 1.36, -0.8, -1.98], ["Zr", 0.89, 2.06, 1.29], ["Zr", -2.14, -0.53, 1.38], ["O", 0.47, 1.02, -2.35], ["O", -0.27, -1.71, 2.18], ["Zr", -1.32, 1.91, -1.58], ["O", -2.16, 0.24, -2.4], ["O", -0.11, 3.27, -0.21], ["O", 2.68, -1.92, -0.33], ["O", -3.32, 0.44, 0.0], ["O", -2.67, -2.09, -0.22], ["Zr", 1.02, -3.11, 0.99], ["O", -0.29, -1.78, -2.95]]}}}, "notes": {"on all the methods": ["Charges from +3 to −3 were calculated, in a supercell of 96 atoms whose images lie 10.6 Å apart. There, at one mean-value k-point, away from Γ, VASP relaxed 114 defect structures with PBEsol, and then, with r²SCAN, the best at each charge that the defect held. A relaxation stops, often at its first step in the second functional, once it is predicted to gain under 4 meV more in the first or 8 meV in the second (16 after its first step), and that gain is counted. One that runs out of steps may have up to 50 meV left. The size correction (after Kumagai and Oba) uses a static permittivity of 22 to 28 by axis. Of the structures in PBEsol, 76 began from random places, at charges of +3, +2, +1, 0, −1, −2 and −3. Where PBEsol left other forms near the best there, the lowest few were relaxed in r²SCAN too. Last, three in PBEsol began from the best structure of a nearby charge. That stage found no clearly lower state that is counted.", "No charge more positive than +3 was calculated, though it may reach one, so a level may be missing, and the formation energy too high.", "Only its likeliest places and some random ones were calculated, so a lower one may have been missed.", "A guest that takes a host atom's site, and leaves that atom between the others, can count as this defect too, but the search often misses such forms. The values aren't compared with those of the two as separate defects, which may cost less.", "Only the nearest neighbours are listed, so longer bonds may be left out.", "Every value leaves out spin–orbit coupling, which in r²SCAN hardly changes the host's gap.", "The host was relaxed with its symmetry kept. On a coarser k-mesh that both codes took, VASP's gap with the supercell's PAW files differs from our DFT code's in HSE06 by +0.004 eV (+0.1%), and in DD-RSH-CAM by +0.013 eV (+0.2%).", "DD-RSH-CAM's share of exact exchange comes from the electronic permittivity in r²SCAN, and wasn't made self-consistent. Fitted to the screening in the random-phase approximation on r²SCAN's bands, its inverse range is 1.49 Å⁻¹.", "The search can still miss a lower structure. In 91 settled defects of a random sample, twelve further random starting structures at each charge that they held lowered the least energy at some Fermi level by over 0.1 eV in 11, in r²SCAN's first supercell. The median of those falls was 0.4 eV (17% of the gap), and the largest 1.9 eV. Counting unstable charges too, 27 of 424 states fell by over 0.1 eV. This record's values include no such further random structures.", "To scale any error here, 0.1 eV is 1.8% of this crystal's gap in HSE06. The tests and other runs of ours that the methods' notes cite mostly used earlier builds of the programs."], "on r²SCAN": ["Aligned by the mean electrostatic potential, HSE06's valence-band top lies 0.73 eV below r²SCAN's, and its conduction-band bottom 0.38 eV above r²SCAN's, whose gap is 4.39 eV with the supercell's settings. Unless it is said below, a deep level stays put while those edges move, so its depth changes by that edge's shift.", "With r²SCAN, VASP also relaxed the states that are stable or nearly so in a larger supercell, of 192 atoms whose images lie 14.4 Å apart, and corrected them likewise. That changed their energies by +0.07 eV at +3, −0.02 eV at +2, −0.04 eV at +1, −0.05 eV at 0, −0.11 eV at −1, −0.09 eV at −2 and 0.00 eV at −3. The results include those changes, while the structures and the relaxation that follows a capture are the first cell's. Any other charge takes the change of the nearest one that was repeated. Not all of that is settled.", "The level (+1/−1) takes more than one electron at once (negative U), and there the charge 0 lies 0.18 eV higher.", "At a charge of +2, with one unpaired electron and 52% of the atoms' spin on one Ag and one O, it has 5 O at 2.01 to 2.35 Å. At a charge of +3, it has 5 O at 1.95 to 2.36 Å.", "Of that relaxation, 0.29 eV is the correction for the cell's size, mostly for the ions' polarisation beyond it. The motion and its forces are only those within the cell. By the forces that set off that motion, the phonons' mean energy is 64 meV, and so the Huang–Rhys factor is 14. That makes the band 0.55 eV wide at half its height in the cold, and 0.60 eV at 300 K. The two states' parabolas cross 2.9 eV up, which is the classical barrier to capture without light. Any error in HSE06's gap passes into these energies. That isn't among the levels above, since the state at a charge of 0 misses being stable by 0.18 eV where it comes nearest. In that state, with one unpaired electron and 56% of the atoms' spin on one Ag and two Zr, it has 5 O at 2.18 to 2.33 Å and 2 Zr at 2.59 Å, and one O atom has moved 0.8 Å away from it. Stiff modes rule the phonons' mean energy, so the Huang–Rhys factor is a lower bound. This isn't the light of a transition within Ag's own d or f shells, which wasn't calculated. The hole is taken from its band's edge, though by this method it first traps itself in this crystal, by 0.52 eV, which would lower the zero-phonon line by as much. In our tests of an earlier version of this method in GaN, emission peaks were 0.15 to 0.9 eV too low, or 4 to 26% of its gap.", "Where Ag has a partly filled d or f shell, its levels are less sure, since r²SCAN misplaces such a shell.", "A charge more negative than −1 would be unusual for this defect, and isn't counted. Its last electrons may be trapped on the host's atoms beside it. Whether a charge more negative than −1 is stable isn't known, since that turns on an energy that this method can't give.", "These numbers aren't settled, and are only for information. With the Fermi level at the valence-band top, the formation energy came out at 16.12 eV at a charge of −2 and 21.11 eV at −3. Counted from the valence-band top, the runs put the level (−1/−3) at 5.01 eV.", "HSE06 often makes so wide a gap too narrow, by a few tenths of an eV or, in the widest, by over 2 eV, so levels may lie further from one edge or both than is given, and one just inside the true gap may be missed. The edges' error also passes into the formation energies of charged states, and of those with a shallow or localised carrier.", "The chemical potentials rest on energies at 0 K in r²SCAN, by our DFT code, of the elements, the host and any competing phases, each relaxed within its symmetry and searched for lower magnetic states in small cells. Those phases were picked from lists of known and predicted crystals by earlier calculations and learned potentials' estimates, so one may have been missed. Unmeasured cells that seem to be only the host with a little of the guest weren't counted."], "on HSE06": ["Our DFT code then relaxed the perfect cell and seven of the defect's structures in HSE06, on the same lattice. The perfect cell's atoms moved by up to 0.02 Å, which gained 0.05 eV, and the defect's structures were given the same moves beforehand. The valence-band top and the gap of 5.53 eV are HSE06's by our DFT code for the crystal's own cell, whose atoms were relaxed likewise, but on a k-mesh and with its symmetry kept. That widened the gap by 0.03 eV.", "The study in r²SCAN has these doubts. A charge more negative than −1 would be unusual for this defect, and isn't counted. Its last electrons may be trapped on the host's atoms beside it. Whether a charge more negative than −1 is stable isn't known, since that turns on an energy that this method can't give. The hybrid started only from its structures, so a level beside a charge of −3 isn't settled here either.", "At each structure's end our DFT code searched for a lower electronic state, with the net spin free. The atoms were held in that search, so it can miss a state that is lower only once they have moved. For the states that count it found none more than 0.03 eV lower.", "With r²SCAN, VASP also relaxed the states that are stable or nearly so in a larger supercell, of 192 atoms whose images lie 14.4 Å apart, and corrected them likewise. That changed their energies by +0.07 eV at +3, −0.02 eV at +2, −0.04 eV at +1, −0.05 eV at 0, −0.11 eV at −1, −0.09 eV at −2 and 0.00 eV at −3. HSE06 wasn't run in that cell, and its energies at those charges are given the same changes. Any other charge takes the change of the nearest one that was repeated.", "As the Fermi level rises through the gap, the defect's charge seems to go from +3 to +2, then +1, then −1, then −2, then −3. (+3/+2) lies 0.87 eV above the valence-band top and 4.66 eV below the conduction-band bottom. (+2/+1) lies 1.34 eV above the valence-band top and 4.19 eV below the conduction-band bottom. (+1/−1) lies 4.35 eV above the valence-band top and 1.17 eV below the conduction-band bottom. It takes more than one electron at once (negative U), and there the charge 0 lies 0.21 eV higher. (−1/−2) isn't settled, and came out 5.13 eV above the valence-band top and 0.40 eV below the conduction-band bottom. (−2/−3) isn't settled, and came out 5.18 eV above the valence-band top and 0.35 eV below the conduction-band bottom.", "Not all of that study's levels are settled.", "At a charge of +2, with one unpaired electron and 55% of the atoms' spin on one Ag and one O, it has 5 O at 2.00 to 2.36 Å. At a charge of +3, it has 5 O at 1.93 to 2.35 Å.", "The defect's own relaxation in HSE06 gained 0.07 eV at +3, 0.04 eV at +2, 0.03 eV at +1, 0.02 eV at 0, 0.03 eV at −1, 0.04 eV at −2 and 0.05 eV at −3.", "The following capture's numbers are only for information, and aren't settled, since one of its two states isn't counted as stable. At a charge of −1 the defect can capture a hole from the valence-band top, which frees 4.14 eV. The atoms then move, by 3.0 amu^½ Å in mass-weighted distance, and give 0.92 eV to phonons, so the emission peaks at 3.23 eV. Of that relaxation, 0.29 eV is the correction for the cell's size, mostly for the ions' polarisation beyond it. The motion and its forces are only those within the cell. By the forces that set off that motion, the phonons' mean energy is 64 meV, and so the Huang–Rhys factor is 14. That makes the band 0.57 eV wide at half its height in the cold, and 0.62 eV at 300 K. The two states' parabolas cross 2.8 eV up, which is the classical barrier to capture without light. Any error in HSE06's gap passes into these energies. This capture is at the level (0/−1), 4.14 eV above the valence-band top and 1.39 eV below the conduction-band bottom. That isn't among the levels above, since the state at a charge of 0 misses being stable by 0.21 eV where it comes nearest.", "Where Ag has a partly filled d or f shell, its levels are less sure, since its starting structures and spins come from semilocal functionals, and a hybrid too can misplace such a shell.", "HSE06 often makes so wide a gap too narrow, by a few tenths of an eV or, in the widest, by over 2 eV, so levels may lie further from one edge or both than is given, and one just inside the true gap may be missed."], "on DD-RSH-CAM": ["Our DFT code then relaxed the perfect cell and seven of the defect's structures in DD-RSH-CAM, on the same lattice. The perfect cell's atoms moved by up to 0.06 Å, which gained 0.20 eV, and the defect's structures were given the same moves beforehand. The valence-band top and the gap of 6.48 eV are DD-RSH-CAM's by our DFT code for the crystal's own cell, whose atoms were relaxed likewise, but on a k-mesh and with its symmetry kept. That widened the gap by 0.08 eV. DD-RSH-CAM's share of exact exchange falls from 100% at short range to 20% at long range, which is the inverse of the crystal's electronic permittivity, and is half way between at 0.3 Å. Where a band edge is made of d levels whose shell isn't full, DD-RSH-CAM's gap can be far too wide: by 1 to 3 eV in the monoxides from MnO to NiO (Liu et al., 2020, J. Phys.: Condens. Matter 32, 015502). In our tests it is 0.7 eV too wide in TiO₂, whose shell is empty, and in LiCoO₂, whose cobalt has no moment, it is 6.5 eV where HSE06 gives 4.2.", "The study in r²SCAN has these doubts. A charge more negative than −1 would be unusual for this defect, and isn't counted. Its last electrons may be trapped on the host's atoms beside it. Whether a charge more negative than −1 is stable isn't known, since that turns on an energy that this method can't give. The hybrid started only from its structures, so a level beside a charge of −3 isn't settled here either.", "At each structure's end our DFT code searched for a lower electronic state, with the net spin free. The atoms were held in that search, so it can miss a state that is lower only once they have moved. For the states that count it found none more than 0.03 eV lower.", "With r²SCAN, VASP also relaxed the states that are stable or nearly so in a larger supercell, of 192 atoms whose images lie 14.4 Å apart, and corrected them likewise. That changed their energies by +0.07 eV at +3, −0.02 eV at +2, −0.04 eV at +1, −0.05 eV at 0, −0.11 eV at −1, −0.09 eV at −2 and 0.00 eV at −3. DD-RSH-CAM wasn't run in that cell, and its energies at those charges are given the same changes. Any other charge takes the change of the nearest one that was repeated.", "As the Fermi level rises through the gap, the defect's charge seems to go from +3 to +2, then +1, then −1, then −2, then −3. (+3/+2) lies 1.32 eV above the valence-band top and 5.16 eV below the conduction-band bottom. (+2/+1) lies 1.88 eV above the valence-band top and 4.59 eV below the conduction-band bottom. (+1/−1) lies 5.07 eV above the valence-band top and 1.40 eV below the conduction-band bottom. It takes more than one electron at once (negative U), and there the charge 0 lies 0.23 eV higher. (−1/−2) isn't settled, and came out 5.77 eV above the valence-band top and 0.71 eV below the conduction-band bottom. (−2/−3) isn't settled, and came out 5.93 eV above the valence-band top and 0.55 eV below the conduction-band bottom.", "Not all of that study's levels are settled.", "At a charge of +1, it has 6 O at 2.12 to 2.39 Å. At a charge of +2, with one unpaired electron and 54% of the atoms' spin on one Ag and one O, it has 5 O at 2.01 to 2.35 Å. At a charge of +3, it has 4 O at 1.92 to 1.98 Å.", "The defect's own relaxation in DD-RSH-CAM gained 0.25 eV at +3, 0.14 eV at +2, 0.11 eV at +1, 0.07 eV at 0, 0.09 eV at −1, 0.12 eV at −2 and 0.18 eV at −3.", "At a charge of +2 the defect can capture an electron from the conduction-band bottom, which frees 4.59 eV. The atoms then move, by 3.1 amu^½ Å in mass-weighted distance, and give 1.20 eV to phonons, so the emission peaks at 3.39 eV. Of that relaxation, 0.29 eV is the correction for the cell's size, mostly for the ions' polarisation beyond it. The motion and its forces are only those within the cell. By the forces that set off that motion, the phonons' mean energy is 70 meV, and so the Huang–Rhys factor is 17. That makes the band 0.68 eV wide at half its height in the cold, and 0.73 eV at 300 K. The two states' parabolas cross 2.4 eV up, which is the classical barrier to capture without light. Any error in DD-RSH-CAM's gap passes into these energies. Stiff modes rule the phonons' mean energy, so the Huang–Rhys factor is a lower bound. This isn't the light of a transition within Ag's own d or f shells, which wasn't calculated. This hybrid's light, as it's calculated here, wasn't checked against measurement.", "Where Ag has a partly filled d or f shell, its levels are less sure, since its starting structures and spins come from semilocal functionals, and a hybrid too can misplace such a shell."]}, "run_times": ["HSE06 single point, with a search for lower states, in our DFT code (96 atoms): 512 s on 8 vCPUs (AMD EPYC).", "HSE06 relaxation, with a search for lower states, in our DFT code, 6 runs (96 to 97 atoms): 405 to 1,577 s each on 8 vCPUs (AMD EPYC, Intel Xeon).", "HSE06 band edges of the host in our DFT code (12 atoms): 16 s on 16 vCPUs (AMD EPYC).", "HSE06 relaxation of the host's own cell in our DFT code (12 atoms): 37 s on 8 vCPUs (AMD EPYC).", "HSE06 band edges of the host in our DFT code (12 atoms): 73 s on 8 vCPUs (Intel Xeon).", "HSE06 relaxation, with a search for lower states, in our DFT code, 2 runs (97 atoms): 20 to 21 s each on one H200.", "DD-RSH-CAM single point, with a search for lower states, in our DFT code (96 atoms): 825 s on 8 vCPUs (AMD EPYC).", "DD-RSH-CAM relaxation, with a search for lower states, in our DFT code, 7 runs (96 to 97 atoms): 855 to 2,892 s each on 8 vCPUs (AMD EPYC).", "DD-RSH-CAM band edges of the host in our DFT code (12 atoms): 26 s on 16 vCPUs (AMD EPYC).", "DD-RSH-CAM relaxation of the host's own cell in our DFT code (12 atoms): 79 s on 8 vCPUs (AMD EPYC).", "DD-RSH-CAM band edges of the host in our DFT code (12 atoms): 36 s on 8 vCPUs (AMD EPYC).", "DD-RSH-CAM relaxation, with a search for lower states, in our DFT code (97 atoms): 33 s on one H200.", "HSE06 single point, with a search for lower states, in our DFT code (97 atoms): 17 s on one H200.", "DD-RSH-CAM single point, with a search for lower states, in our DFT code (97 atoms): 13 s on one H200.", "HSE06 single point of a reference in our DFT code (1 atoms): 16 s on 8 vCPUs (AMD EPYC).", "r²SCAN single point, with a search for lower states, in our DFT code, 6 runs (96 to 97 atoms): 47 to 171 s each on 8 vCPUs (AMD EPYC).", "r²SCAN single point of a reference in our DFT code (1 atoms): 4 s on 8 vCPUs (AMD EPYC).", "G₀W₀ of the host in our DFT code (12 atoms): 18 s on 16 vCPUs (AMD EPYC).", "G₀W₀ of a doped supercell in our DFT code, 4 runs (97 atoms): 81 to 123 s each on 16 vCPUs (AMD EPYC)."]}